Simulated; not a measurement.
{"formula": "MnTeSe", "space_group": "P3m1", "property": "magnetic ground state among collinear orders", "method": {"name": "r²SCAN+rVV10", "program": "dft", "known_error": "On metals of V to Ni other than oxides and halides in our tests, it told rightly whether a magnet has a net moment or is an antiferromagnet in 82 of 96, made strong magnets' net moments 14% too large on average, and gave moments to 13 of 22 that have no magnetic order. Its competing phases and elements may have used one too. Put on one zero, their energies agreed within 0.13 meV per atom in nine of ten, but about one magnetic run in fifty ended in another state."}, "notes": ["The moments are spins alone, and a site's is that within a sphere whose radius is about 0.4 of its atom's shortest bond.", "The values with spin–orbit coupling rest on a further run, with no atom moved and the spins started along c. All the others leave it out.", "The polarisation is averaged over about 0.1 eV.", "Moments that are too large can reverse the polarisation's sign, as they do in iron.", "In our tests, without rVV10, r²SCAN made most magnetic metals' net moments too large, a few by over half. A weak moment can be several times too large, and even a large one may not be real.", "Without a U, r²SCAN+rVV10 can turn an insulating sulfide or selenide with moments into a metal, as r²SCAN did GaV₄S₈ in our tests, though most such metals had no gap in HSE06 either.", "r²SCAN's large moments on Mn made several metals' volumes over 5% too large in our tests."], "caution": "Some of these results are doubtful; see the notes after them.", "values": {"magnetic_order": "ferromagnetic", "kind_of_order_is_decided_in_this_method": true, "net_moment_μB_per_formula_unit": 3.09, "magnetisation_T": 0.51, "site_moments_μB": {"Mn": 3.5, "Te": -0.25, "Se": -0.14}, "spin_polarisation_at_fermi_level_percent": 64, "with_spin_orbit": {"sizes_of_spin_moments_μB": {"Mn": 3.51, "Te": 0.25}, "net_spin_moment_μB_per_formula_unit": 3.12}, "without_it_on_the_same_k_points": {"sizes_of_spin_moments_μB": {"Mn": 3.5, "Te": 0.25}, "net_spin_moment_μB_per_formula_unit": 3.09}, "list_of_orders": [{"order": "parallel spins", "energy_meV_per_magnetic_atom": 0}, {"order": "spins opposed in none of the Mn–Mn pairs at 3.74 Å, half at 5.83 Å and none at 6.47 Å", "energy_meV_per_magnetic_atom": 30}, {"order": "spins opposed in none of the Mn–Mn pairs at 3.74 Å, all at 5.83 Å and none at 6.47 Å", "energy_meV_per_magnetic_atom": 48}, {"order": "spins opposed in 2/3 of the Mn–Mn pairs at 3.74 Å, none at 5.83 Å and 1/3 at 6.47 Å", "energy_meV_per_magnetic_atom": 78}]}, "structure": {"cell": {"a": 3.745, "c": 5.786}, "sites": [["Mn", "1a", 0, 0, 0], ["Te", "1b", "1/3", "2/3", 0.2789], ["Se", "1c", "2/3", "1/3", 0.7785]], "relaxed_in": "r²SCAN+rVV10", "starting_structure": "a calculated one from the Alexandria database"}, "ground_state": {"method": "r²SCAN+rVV10", "program": "dft", "energy_above_hull_meV_per_atom": 78}, "notes_on_the_results": {"notes": ["By their coarse meshes of k-points, the list's energies can be several meV off.", "This is the lowest state found from 11 collinear starts. The list's distances and energies, per Mn, are from rougher runs with fewer k-points, on the structure relaxed from parallel spins. With the two compared states relaxed and with the full k-points, the best other state of short period (spins opposed in none of the pairs at 3.74 Å, all at 5.83 Å and none at 6.47 Å) lies 49 meV per Mn higher. An order that turns over less often, as with two layers up and two down, or unevenly, as with one spin in four, lies closer to parallel spins, at +30 meV per Mn in the rougher runs, but isn't counted as the best other state. The list leaves out further states, from +84 up."]}}